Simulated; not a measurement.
{"formula": "ZrSnSe3S", "space_group": "Pmn2_1", "property": "electric field gradients and quadrupole couplings", "method": {"name": "r²SCAN+rVV10", "program": "dft", "known_error": "In our tests on 74 crystals, 83 quadrupole couplings of various elements lay typically 10% from the measured ones, and within 25% four times in five, though small ones can be far off."}, "notes": ["The gradients are for atoms at rest. Vzz is the tensor's principal value of largest size. A coupling is the size of eQVzz/h, for the isotope's tabulated quadrupole moment Q (Stone, IAEA, INDC(NDS)-0833, 2021). A site's number counts its element's sites in the structure's order.", "Spin–orbit coupling is left out, which can move the gradients at and beside Sn. In our tests it moved some heavy elements' by next to nothing, and Bi's in Bi₂Se₃ by over half.", "The remaining notes are on the crystal's structure and ground state.", "With spin–orbit coupling a gap in r²SCAN+rVV10 is usually too narrow, so it needn't be nearer the real one than the gap without."], "caution": "The crystal's structure or ground state is in some doubt; see the notes after the results.", "values": {"sites": {"Zr": {"Vzz_1e21_V_per_m2": 5.41, "asymmetry": 0.09, "isotope": "91Zr", "quadrupole_coupling_size_MHz": 23.0, "highest_NQR_line_MHz": 6.9}, "Sn": {"Vzz_1e21_V_per_m2": 6.77, "asymmetry": 0.02}, "Se1": {"Vzz_1e21_V_per_m2": 18.7, "asymmetry": 0.27}, "Se2": {"Vzz_1e21_V_per_m2": -20.9, "asymmetry": 0.41}, "Se3": {"Vzz_1e21_V_per_m2": -19.4, "asymmetry": 0.46}, "S": {"Vzz_1e21_V_per_m2": 5.59, "asymmetry": 0.16, "Vzz_axis": "towards a neighbouring Sn", "isotope": "33S", "quadrupole_coupling_size_MHz": 9.38, "highest_NQR_line_MHz": 4.71}}}, "structure": {"cell": {"a": 3.763, "b": 6.657, "c": 12.329}, "sites": [["Zr", "2a", 0, 0.0911, 0], ["Sn", "2a", 0, 0.4014, 0.4752], ["Se", "2a", 0, 0.0628, 0.3603], ["Se", "2a", 0, 0.4161, 0.8579], ["Se", "2a", 0, 0.7376, 0.1124], ["S", "2a", 0, 0.7494, 0.6035]], "relaxed_in": "r²SCAN+rVV10", "starting_structure": "a calculated one from the Open Quantum Materials Database"}, "ground_state": {"method": "r²SCAN+rVV10", "program": "dft", "energy_above_hull_meV_per_atom": 74, "magnetic_order": "none"}, "notes_on_the_results": {"notes": ["By Löwdin's projections, S's p orbital along the axis of Vzz holds 1.48 electrons, and the two across it 1.58 each on average. These counts move charge from anions to cations, so they compare only between sites with like neighbours, and to about 0.03 electron. In our tests an imbalance of under 0.2 electron followed the gradient poorly.", "The remaining notes are on the crystal's structure and ground state.", "The crystal's relaxation moved far from the starting structure.", "In r²SCAN+rVV10, a gap as narrow as this crystal's is often half the real one, or less.", "Spin–orbit coupling takes the ground state's density of states at the Fermi level from 0.00 to 0.04 per eV per atom."]}, "run_times": {"this_property": ["r²SCAN+rVV10 single point with electric field gradients (12 atoms, 112 k-points): 36 s on 4 vCPUs (AMD EPYC).", "r²SCAN+rVV10 single point (12 atoms, 112 k-points): 61 s on 4 vCPUs (AMD EPYC).", "Together these used 6.5 vCPU-minutes."]}}